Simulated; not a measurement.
{"formula": "C15H14CoN2O4", "space_group": "P-1", "property": "one free layer's structure and bands, and the energy to peel it off the crystal", "method": {"name": "r²SCAN+rVV10, with HSE06 for the gap that is marked so", "program": "dft", "known_error": "Layers with moments or a Hubbard U are all but untested against measurement, and in our tests of r²SCAN+rVV10 on others its exfoliation energies lay within the wide scatter of measurements for three crystals and 35% under the one measurement for a fourth, the gaps of 11 monolayers were on average a fifth narrower than tunnelling spectra give on a substrate (which itself narrows them), and the ionisation energies of three dichalcogenides were within 0.15 eV of the usual values on a substrate, so that with the narrow gaps their affinities came out 0.4 to 0.6 eV too large, while wide-gap BN's ionisation energy was 1.5 eV too small. Those tests were all without HSE06."}, "notes": ["Energies are for each Å² that the layer has in the crystal.", "The gap is called direct or indirect in the zone of the layer's magnetic cell.", "Here k is in the reciprocal vectors of the layer's cell.", "The layer's values leave out spin–orbit coupling.", "The free layer keeps the order of spins that it has within the crystal, and no other was tried.", "The shortest contact between the crystal's layers is H–O.", "The layer was relaxed with about 14 Å of vacuum between its images, keeping its symmetry, and wasn't tested for distortions or unstable vibrations. Its cell is converged to about 0.3% by its stress, with any steps made between relaxations in fixed cells.", "The space group and the ground state are the bulk crystal's, as are the sizes of the errors in the later notes, though their warnings about the method hold for the layer too.", "The remaining notes are on the crystal's structure and ground state.", "Without a U, the gap in r²SCAN+rVV10 of a compound with moments on an open d shell can be several times too narrow.", "r²SCAN+rVV10 can choose the wrong magnetic order, or give one to a crystal that really has none."], "caution": "Some of these results are doubtful; see the notes after them.", "values": {"exfoliation_energy_meV_per_Å2": 15.2, "exfoliation_energy_meV_per_atom": 20, "layer_band_gap_eV": 1.2, "layer_gap_is_direct": null, "layer_least_direct_gap_eV": 1.2, "layer_least_direct_gap_at": "Γ", "layer_band_gap_hse06_eV": 2.83, "layer_ionisation_energy_eV": 4.26, "layer_electron_affinity_eV": 3.06, "layer_magnetic_order": "antiferromagnetic", "layer_thickness_between_outermost_nuclei_Å": 9.47, "layer_strain_when_freed_percent": {"least": -5.1, "greatest": 0.1}, "layer_spacing_in_the_crystal_Å": 7.11, "shortest_contact_between_layers_Å": 2.1}, "structure": {"free_layer": {"layer_group_in_its_standard_setting": "p-1", "cell": {"a": 12.058, "b": 15.778, "gamma": 107.75}, "columns": ["element", "x", "y", "height_Å", "moment_within_its_sphere_μB"], "atoms": [["N", 0.4553, 0.3591, -1.236, -0.03], ["N", 0.9553, 0.8591, -1.236, 0.03], ["N", 0.2657, 0.5431, -1.188, -0.04], ["N", 0.7658, 0.0431, -1.188, 0.04], ["N", 0.2343, 0.9569, 1.188, 0.04], ["N", 0.7342, 0.4569, 1.188, -0.04], ["N", 0.0447, 0.1409, 1.236, 0.03], ["N", 0.5447, 0.6409, 1.236, -0.03], ["H", 0.2238, 0.2823, -4.734, 0.0], ["H", 0.7238, 0.7823, -4.734, 0.0], ["H", 0.1085, 0.3259, -4.464, 0.0], ["H", 0.6086, 0.8259, -4.464, 0.0], ["H", 0.0336, 0.1642, -4.069, 0.0], ["H", 0.5336, 0.6642, -4.069, 0.0], ["H", 0.2004, 0.1185, -3.486, 0.0], ["H", 0.7004, 0.6185, -3.486, 0.0], ["H", 0.2259, 0.7028, -3.167, 0.0], ["H", 0.7259, 0.2028, -3.167, 0.0], ["H", 0.3327, 0.5917, -3.018, 0.0], ["H", 0.8327, 0.0917, -3.018, 0.0], ["H", 0.1883, 0.8244, -2.68, 0.0], ["H", 0.6883, 0.3244, -2.68, 0.0], ["H", 0.0721, 0.9287, -2.643, 0.0], ["H", 0.5721, 0.4287, -2.643, 0.0], ["H", 0.0378, 0.2207, -2.55, 0.0], ["H", 0.5378, 0.7207, -2.55, 0.0], ["H", 0.2459, 0.1996, -2.245, 0.0], ["H", 0.7459, 0.6996, -2.245, 0.0], ["H", 0.4214, 0.8887, -0.688, 0.0], ["H", 0.9214, 0.3887, -0.688, 0.0], ["H", 0.3098, 0.9974, -0.635, 0.0], ["H", 0.8098, 0.4974, -0.635, 0.0], ["H", 0.0577, 0.3362, -0.154, 0.0], ["H", 0.5577, 0.8362, -0.154, 0.0], ["H", 0.1553, 0.2237, -0.128, 0.0], ["H", 0.6553, 0.7237, -0.128, 0.0], ["H", 0.3447, 0.2763, 0.128, 0.0], ["H", 0.8447, 0.7763, 0.128, 0.0], ["H", 0.4422, 0.1638, 0.154, 0.0], ["H", 0.9423, 0.6638, 0.154, 0.0], ["H", 0.1902, 0.5026, 0.635, 0.0], ["H", 0.6902, 0.0026, 0.635, 0.0], ["H", 0.0786, 0.6113, 0.688, 0.0], ["H", 0.5786, 0.1113, 0.688, 0.0], ["H", 0.2541, 0.3004, 2.245, 0.0], ["H", 0.7541, 0.8004, 2.245, 0.0], ["H", 0.4622, 0.2793, 2.55, 0.0], ["H", 0.9622, 0.7793, 2.55, 0.0], ["H", 0.4279, 0.5713, 2.643, 0.0], ["H", 0.9279, 0.0713, 2.643, 0.0], ["H", 0.3117, 0.6756, 2.68, 0.0], ["H", 0.8117, 0.1756, 2.68, 0.0], ["H", 0.1673, 0.9083, 3.018, 0.0], ["H", 0.6673, 0.4083, 3.018, 0.0], ["H", 0.2741, 0.7972, 3.167, 0.0], ["H", 0.7741, 0.2972, 3.167, 0.0], ["H", 0.2997, 0.3815, 3.486, 0.0], ["H", 0.7996, 0.8815, 3.486, 0.0], ["H", 0.4664, 0.3358, 4.069, 0.0], ["H", 0.9664, 0.8358, 4.069, 0.0], ["H", 0.3915, 0.1741, 4.464, 0.0], ["H", 0.8914, 0.6741, 4.464, 0.0], ["H", 0.2762, 0.2177, 4.734, 0.0], ["H", 0.7762, 0.7177, 4.734, 0.0], ["Co", 0.3622, 0.4523, -1.206, -2.56], ["Co", 0.8622, 0.9523, -1.206, 2.56], ["Co", 0.1378, 0.0477, 1.206, 2.56], ["Co", 0.6378, 0.5477, 1.206, -2.56], ["C", 0.1649, 0.2928, -3.966, 0.0], ["C", 0.6649, 0.7928, -3.966, 0.0], ["C", 0.0923, 0.2058, -3.331, 0.0], ["C", 0.5923, 0.7058, -3.331, 0.0], ["C", 0.2372, 0.3577, -2.95, 0.0], ["C", 0.7372, 0.8577, -2.95, 0.0], ["C", 0.1685, 0.1545, -2.712, 0.0], ["C", 0.6685, 0.6545, -2.712, 0.0], ["C", 0.216, 0.6612, -2.288, 0.0], ["C", 0.716, 0.1612, -2.288, 0.0], ["C", 0.2752, 0.5988, -2.223, 0.0], ["C", 0.7752, 0.0988, -2.223, 0.0], ["C", 0.1117, 0.8099, -2.053, 0.0], ["C", 0.6117, 0.3099, -2.053, 0.0], ["C", 0.0484, 0.8697, -2.022, 0.0], ["C", 0.5484, 0.3697, -2.022, 0.0], ["C", 0.1071, 0.0872, -1.663, 0.0], ["C", 0.607, 0.5872, -1.663, 0.0], ["C", 0.0776, 0.7334, -1.256, -0.01], ["C", 0.5776, 0.2334, -1.256, 0.01], ["C", 0.1424, 0.6681, -1.24, 0.01], ["C", 0.6424, 0.1681, -1.24, -0.01], ["C", 0.4212, 0.2853, -0.487, 0.0], ["C", 0.9212, 0.7853, -0.487, 0.0], ["C", 0.4783, 0.2215, -0.47, 0.0], ["C", 0.9783, 0.7215, -0.47, 0.0], ["C", 0.1948, 0.5486, -0.183, 0.0], ["C", 0.6948, 0.0486, -0.183, 0.0], ["C", 0.1328, 0.6093, -0.168, 0.0], ["C", 0.6328, 0.1093, -0.168, 0.0], ["C", 0.3672, 0.8907, 0.168, 0.0], ["C", 0.8672, 0.3907, 0.168, 0.0], ["C", 0.3052, 0.9514, 0.183, 0.0], ["C", 0.8052, 0.4514, 0.183, 0.0], ["C", 0.0217, 0.2785, 0.47, 0.0], ["C", 0.5217, 0.7785, 0.47, 0.0], ["C", 0.0788, 0.2147, 0.487, 0.0], ["C", 0.5788, 0.7147, 0.487, 0.0], ["C", 0.3576, 0.8319, 1.24, -0.01], ["C", 0.8576, 0.3319, 1.24, 0.01], ["C", 0.4224, 0.7666, 1.256, 0.01], ["C", 0.9224, 0.2666, 1.256, -0.01], ["C", 0.393, 0.4128, 1.663, 0.0], ["C", 0.893, 0.9128, 1.663, 0.0], ["C", 0.4516, 0.6303, 2.022, 0.0], ["C", 0.9516, 0.1303, 2.022, 0.0], ["C", 0.3883, 0.6901, 2.053, 0.0], ["C", 0.8883, 0.1901, 2.053, 0.0], ["C", 0.2248, 0.9012, 2.223, 0.0], ["C", 0.7248, 0.4012, 2.223, 0.0], ["C", 0.284, 0.8388, 2.288, 0.0], ["C", 0.784, 0.3388, 2.288, 0.0], ["C", 0.3315, 0.3455, 2.712, 0.0], ["C", 0.8315, 0.8455, 2.712, 0.0], ["C", 0.2628, 0.1423, 2.95, 0.0], ["C", 0.7628, 0.6423, 2.95, 0.0], ["C", 0.4077, 0.2942, 3.331, 0.0], ["C", 0.9077, 0.7942, 3.331, 0.0], ["C", 0.3351, 0.2072, 3.966, 0.0], ["C", 0.8351, 0.7072, 3.966, 0.0], ["O", 0.329, 0.4165, -3.301, -0.04], ["O", 0.829, 0.9165, -3.301, 0.04], ["O", 0.2051, 0.3515, -1.735, -0.04], ["O", 0.7051, 0.8516, -1.735, 0.04], ["O", 0.4984, 0.5559, -1.734, -0.04], ["O", 0.9983, 0.0559, -1.734, 0.04], ["O", 0.1698, 0.067, -0.777, 0.04], ["O", 0.6698, 0.567, -0.777, -0.04], ["O", 0.3302, 0.433, 0.777, -0.04], ["O", 0.8302, 0.933, 0.777, 0.04], ["O", 0.0016, 0.9441, 1.734, 0.04], ["O", 0.5017, 0.4441, 1.734, -0.04], ["O", 0.2949, 0.1484, 1.735, 0.04], ["O", 0.7949, 0.6484, 1.735, -0.04], ["O", 0.171, 0.0835, 3.301, 0.04], ["O", 0.671, 0.5835, 3.301, -0.04]], "relaxed_in": "r²SCAN+rVV10"}, "bulk_crystal": {"cell": {"a": 8.603, "b": 8.708, "c": 9.663, "alpha": 95.5, "beta": 103.76, "gamma": 102.51}, "sites": [["N", "2i", 0.1788, 0.1568, 0.3337], ["N", "2i", 0.1965, 0.8342, 0.0329], ["H", "2i", 0.0096, 0.3195, 0.6844], ["H", "2i", 0.051, 0.9508, 0.3826], ["H", "2i", 0.0655, 0.6234, 0.0759], ["H", "2i", 0.1486, 0.504, 0.5356], ["H", "2i", 0.1712, 0.2603, 0.6299], ["H", "2i", 0.2298, 0.4588, 0.925], ["H", "2i", 0.2645, 0.9418, 0.5983], ["H", "2i", 0.2651, 0.6155, 0.2965], ["H", "2i", 0.3257, 0.5595, 0.682], ["H", "2i", 0.3281, 0.3601, 0.2996], ["H", "2i", 0.3619, 0.3548, 0.8666], ["H", "2i", 0.3514, 0.0395, 0.0084], ["H", "2i", 0.4318, 0.9466, 0.7722], ["H", "2i", 0.442, 0.6262, 0.4861], ["Co", "2i", 0.014, 0.8409, 0.8458], ["C", "2i", 0.1192, 0.636, 0.7193], ["C", "2i", 0.1432, 0.3508, 0.6991], ["C", "2i", 0.1598, 0.2089, 0.9205], ["C", "2i", 0.1658, 0.0419, 0.4161], ["C", "2i", 0.178, 0.7178, 0.1134], ["C", "2i", 0.1915, 0.5129, 0.6533], ["C", "2i", 0.2313, 0.3519, 0.8566], ["C", "2i", 0.288, 0.0379, 0.537], ["C", "2i", 0.2937, 0.7142, 0.2392], ["C", "2i", 0.32, 0.2714, 0.3708], ["C", "2i", 0.337, 0.9491, 0.0768], ["C", "2i", 0.4335, 0.1595, 0.5793], ["C", "2i", 0.4385, 0.8365, 0.2875], ["C", "2i", 0.4481, 0.2771, 0.4907], ["C", "2i", 0.4589, 0.9555, 0.201], ["O", "2i", -0.0107, 0.5936, 0.76], ["O", "2i", 0.1058, 0.0759, 0.8402], ["O", "2i", 0.1613, 0.2326, 0.052], ["O", "2i", 0.1893, 0.7824, 0.7339]], "relaxed_in": "r²SCAN+rVV10", "starting_structure": "a measured one from the Crystallography Open Database"}}, "ground_state": {"method": "r²SCAN+rVV10", "program": "dft", "energy_above_hull_meV_per_atom": 168, "magnetic_order": "antiferromagnetic"}, "notes_on_the_results": {"notes": ["The layer changes its shape when it's freed, with atoms moving by up to 1.1 Å.", "The layer's gap comes out indirect, with its valence top at k = (0.5, −0.5) and its conduction bottom at Γ, but by under 0.1 eV, too little for the method to settle.", "In HSE06, by the DFT code, at the same positions and without spin–orbit coupling, the layer's gap is 2.83 eV. The crystal's gap in HSE06 is 3.06 eV.", "The cell given is the layer's magnetic one, with 2 times the area of its chemical cell."]}, "run_times": {"this_property": ["r²SCAN+rVV10 single point, 9 runs (144 atoms, spin-polarised): from 45 s to 74 s (both of those: 16 k-points) on 16 vCPUs (AMD EPYC), summing to 8.0 min.", "r²SCAN+rVV10 relaxation in a fixed cell, 10 runs (144 atoms, spin-polarised): from 93 s (4 k-points, cell with vacuum, 7 steps) to 7.6 min (4 k-points, cell with vacuum, 22 steps) on 16 vCPUs (AMD EPYC), summing to 34 min.", "r²SCAN+rVV10 single point with band energies, 2 runs (144 atoms, 4 k-points, spin-polarised, cell with vacuum): 4.9 min (bands at 40 k-points) and 5.5 min (bands at 43 k-points) on 16 vCPUs (AMD EPYC).", "HSE06 single point with band energies, 2 runs (144 atoms, spin-polarised): 2.5 min (2 k-points, bands at 2 k-points, cell with vacuum) and 2.5 min (4 k-points, bands at 3 k-points) on 32 vCPUs (AMD EPYC).", "Together these used 17 vCPU-hours."]}}